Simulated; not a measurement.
{"formula": "Gd4PtSi3", "space_group": "Pm", "property": "band gap", "method": {"name": "HSE06, without phonons or spin–orbit coupling", "program": "dft", "known_error": "In our tests HSE06 closed several narrow gaps, of up to 0.3 eV, and an optical one of 0.75 eV. A zero can also be false where the real crystal has a lower symmetry."}, "notes": ["The remaining notes are on the crystal's structure and ground state.", "r²SCAN can choose the wrong magnetic order in a metal."], "caution": "The crystal's structure or ground state is in some doubt; see the notes after the results.", "values": {"band_gap_eV": 0.0}, "structure": {"cell": {"a": 5.786, "b": 3.995, "c": 7.893, "beta": 91.16}, "sites": [["Gd", "1a", 0, 0, 0], ["Gd", "1a", 0.2644, 0, 0.4942], ["Gd", "1b", 0.5043, 0.5, 0.1522], ["Gd", "1b", 0.7599, 0.5, 0.6304], ["Pt", "1a", 0.7547, 0, 0.36], ["Si", "1a", 0.4974, 0, 0.8567], ["Si", "1b", 0.0081, 0.5, 0.2787], ["Si", "1b", 0.2646, 0.5, 0.785]], "relaxed_in": "r²SCAN", "starting_structure": "a calculated one from the Open Quantum Materials Database"}, "ground_state": {"method": "r²SCAN", "program": "dft", "energy_above_hull_meV_per_atom": 37, "band_gap_eV": 0.0, "band_gap_with_spin_orbit_eV": 0.0, "magnetic_order": "ferromagnetic", "kind_of_order_is_decided_in_this_method": false}, "notes_on_the_results": {"notes": ["Neither spin has a gap at the Fermi level in HSE06.", "The remaining notes are on the crystal's structure and ground state.", "The magnetic order is undecided, since the lowest states are too close to rank with confidence."]}, "run_times": {"this_property": ["HSE06 single point with band energies, 2 runs (8 atoms, 105 k-points, bands at 15 k-points, spin-polarised): 2.1 to 2.8 min each on 16 vCPUs (Intel Xeon).", "PBEsol+U single point, 2 runs (8 atoms, 18 k-points, spin-polarised): 11 to 12 s each on 4 vCPUs (Intel Xeon).", "PBEsol+U search for the lowest filling of the orbitals (8 atoms, 18 k-points, spin-polarised, light settings): 57 s on 4 vCPUs (Intel Xeon).", "Together these used 84 vCPU-minutes."]}}